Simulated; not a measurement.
{"formula": "CaCuTeO5", "space_group": "C2/c", "property": "refractive index and optical absorption", "method": {"name": "r²SCAN by independent particles, moved to HSE06's gap, without excitons, local fields, phonons or spin–orbit coupling", "program": "dft", "known_error": "We have no test on magnets, and in our tests on 54 other crystals with direct gaps over 1.2 eV, it missed the refractive index measured below the gap by 3% on average."}, "notes": ["The onsets share the error of HSE06's gap. In our tests on nine magnetic oxides of copper, HSE06's gap was always wider than the measured one, by 1.4 eV on average.", "The remaining notes are on the crystal's structure and ground state.", "r²SCAN can choose the wrong magnetic order, or give one to a crystal that really has none."], "caution": "Some of these results are doubtful; see the notes after them.", "values": {"refractive_index_at_long_wavelengths": 1.93, "electronic_permittivity": 3.72, "refractive_index_at_589_nm": 1.99, "refractive_index_at_589_nm_by_polarisation": {"at 7° from a": 1.93, "nearly perpendicular to the ab plane": 1.96, "along b": 2.07}, "birefringence_at_long_wavelengths": 0.117, "birefringence_at_589_nm": 0.143, "abbe_number": 20, "onset_of_direct_absorption_at_1_per_μm_eV": 3.52, "onset_above_band_gap_eV": 0.04, "onset_of_direct_absorption_at_10_per_μm_eV": 3.69, "direct_absorption_at_589_nm_per_μm": 0, "efficiency_of_an_ideal_solar_cell_0.5_μm_thick_by_direct_absorption_percent": 1.1}, "structure": {"cell": {"a": 6.22, "b": 9.335, "c": 7.374, "beta": 111.04}, "sites": [["Ca", "4e", 0, 0.3274, 0.25], ["Cu", "4e", 0, 0.676, 0.25], ["Te", "4a", 0, 0, 0], ["O", "4e", 0, 0.0722, 0.25], ["O", "8f", 0.0741, 0.1954, 0.5791], ["O", "8f", 0.1783, 0.4674, 0.9303]], "relaxed_in": "r²SCAN", "starting_structure": "a calculated one from the Alexandria database"}, "ground_state": {"method": "r²SCAN", "program": "dft", "energy_above_hull_meV_per_atom": 54, "magnetic_order": "antiferromagnetic"}, "notes_on_the_results": {"notes": ["Every transition is moved up by 2.41 eV, which makes the least direct gap 3.52 eV, as in HSE06. The band gap in HSE06 is 3.48 eV, and without phonons nothing is absorbed between the two.", "The transition across r²SCAN's least direct gap is weak: its Kane energy 2|p|²/m is 0.01 eV, as a mean over polarisations. No transition at that point up to 3.0 eV higher has a mean Kane energy of 1 eV.", "Some polarisation reaches 1 per μm at 3.52 eV, and at 3.65 eV all of them do, a spread of 0.13 eV. The first polarisation lies along b and the last perpendicular to the ab plane, 90° apart.", "Up to 11 eV, the mean ε₂, smoothed by 0.1 eV, has peaks of 2.2 at 4.1 eV and 2.3 at 6.2 eV.", "The shift exceeds the gap that it corrects, so the strength of the absorption near the edge is uncertain. Where that absorption is strong, the index is uncertain too, even at long wavelengths. In a magnet one shift for all transitions is crude, and those within an ion's own shell, which colour many such crystals, are missing. If p, d or f levels of Te form a band edge, spin–orbit coupling mixes them, which can brighten a weak or forbidden transition, though not one that parity forbids, and can shrink the spread between polarisations.", "The remaining notes are on the crystal's structure and ground state.", "Without a U, the gap in r²SCAN of a compound with moments on an open d shell can be several times too narrow."]}, "run_times": {"this_property": ["HSE06 single point with band energies (32 atoms, 24 k-points, bands at 7 k-points, spin-polarised): 86 s on 16 vCPUs (AMD EPYC).", "r²SCAN single point with independent-particle optics (32 atoms, 96 k-points, 259 bands, k·p interpolation between the k-points, spin-polarised): 1.9 min on 16 vCPUs (AMD EPYC).", "r²SCAN single point with independent-particle optics (32 atoms, 96 k-points, 1 k-point for the optics, 61 empty bands, spin-polarised): 58 s on 16 vCPUs (AMD EPYC).", "Together these used 69 vCPU-minutes."]}}